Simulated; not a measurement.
{"formula": "La4Ge2Bi", "space_group": "I-42d", "property": "electric field gradients and quadrupole couplings", "method": {"name": "r²SCAN", "program": "dft", "known_error": "In our tests on 74 crystals, none a known magnet or with a U, 83 quadrupole couplings lay typically 10% from the measured ones, but small ones can be far off, and in four salts with nearly degenerate d orbitals Fe's Mössbauer splittings were mostly 1.6 to 3 times too large."}, "notes": ["The gradients are for atoms at rest. Vzz is the tensor's principal value of largest size. A coupling is the size of eQVzz/h, for the isotope's tabulated quadrupole moment Q (Stone, IAEA, INDC(NDS)-0833, 2021, and for Bi arXiv:2503.19488). The gradients are calculated with harder PAW data than usual, which can change the gradients at elements other than Bi by about a tenth.", "Spin–orbit coupling is left out, which can move the gradients at and beside Bi. In our tests it moved some heavy elements' by next to nothing, and Bi's in Bi₂Se₃ by over half.", "The gradients are those of the magnetic state, whose order, uneven filling of the orbitals or slight distortion can give a site a gradient or an asymmetry that the structure's symmetry forbids. Where it makes a site's atoms differ, the largest is given. An NQR line leaves out the hyperfine field of that order, which would split it."], "caution": "Some of these results are doubtful; see the notes after them.", "values": {"sites": {"La": {"Vzz_1e21_V_per_m2": -5.98, "asymmetry": 1.0, "isotope": "139La", "quadrupole_coupling_size_MHz": 29.8, "highest_NQR_line_MHz": 5.69}, "Ge": {"Vzz_1e21_V_per_m2": 5.21, "asymmetry": 0.89, "isotope": "73Ge", "quadrupole_coupling_size_MHz": 24.7, "highest_NQR_line_MHz": 3.84}, "Bi": {"Vzz_1e21_V_per_m2": 15.7, "asymmetry": 0.0, "Vzz_axis": "along c", "isotope": "209Bi", "quadrupole_coupling_size_MHz": 161, "highest_NQR_line_MHz": 26.8}}}, "structure": {"cell": {"a": 9.619, "c": 9.484}, "sites": [["La", "16e", 0.0669, 0.1738, 0.3195], ["Ge", "8d", 0.3684, 0.25, 0.125], ["Bi", "4a", 0, 0, 0]], "relaxed_in": "r²SCAN", "starting_structure": "a calculated one from the Alexandria database"}, "ground_state": {"method": "r²SCAN", "program": "dft", "energy_above_hull_meV_per_atom": 21, "magnetic_order": "ferromagnetic", "kind_of_order_is_decided_in_this_method": false}, "notes_on_the_results": {"notes": ["By Löwdin's projections, Bi's p orbital along the axis of Vzz holds 1.25 electrons, and the two across it 1.27 each on average. These counts move charge from anions to cations, so they compare only between sites with like neighbours, and to about 0.03 electron. In our tests an imbalance of under 0.2 electron followed the gradient poorly.", "At La and Ge, a coarser mesh of k-points may change the gradient by up to a quarter, or by 0.04 × 10²¹ V/m² where it is small.", "Where the asymmetry is near 1, Vzz's sign and axis say little.", "The remaining notes are on the crystal's structure and ground state.", "The magnetic order is undecided, since the lowest states are too close to rank with confidence. DFT often gives a metal weak moments that the real one lacks, so this one's may not be real."]}, "run_times": {"this_property": ["r²SCAN single point with electric field gradients, 2 runs (14 atoms, spin-polarised, 800 eV cutoff): 2.8 min (6×6×6 k-mesh) and 4.4 min (8×8×8 k-mesh) on 16 vCPUs (AMD EPYC).", "r²SCAN single point (14 atoms, 6×6×6 k-mesh, spin-polarised): 80 s on 16 vCPUs (AMD EPYC).", "Together these used 2.3 vCPU-hours."]}}